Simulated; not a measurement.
{"formula": "YMn3B2", "space_group": "P6/mmm", "property": "plasma frequency and Fermi velocity", "method": {"name": "r²SCAN", "program": "The DFT code and BoltzTraP2 26.3.1", "known_error": "In our tests on 28 metals, its plasma frequencies missed the measured ones by 13% in the median and were mostly too high, most of all in the magnets Fe and FeSn, at 1.7 and 2.6 times the measured."}, "notes": ["BoltzTraP2 interpolated the bands from 231 irreducible k-points. The sums over the Fermi surface are at 300 K, without spin–orbit coupling. The plasma frequency is Drude's, unscreened. All electrons are taken to have one mean free path λ, which isn't calculated. Correlations that make electrons heavier are left out.", "These are the figures of the magnetic order that is given, and can change much with that order.", "The remaining notes are on the crystal's structure and ground state.", "r²SCAN can give a metal moments that are too large, or that the real one lacks, and can choose the wrong order."], "values": {"plasma_frequency_eV": 3.7, "rms_fermi_velocity_1e5_m_per_s": 3.28, "resistivity_times_mean_free_path_1e-16_ohm_m2": 14.4, "lowest_plasma_frequency_eV": 2.65, "highest_plasma_frequency_eV": 5.2, "resistivity_times_mean_free_path_along_best_axis_1e-16_ohm_m2": 8.68, "resistivity_times_mean_free_path_along_worst_axis_1e-16_ohm_m2": 21.5, "spin_polarisation_of_current_percent": 36}, "structure": {"cell": {"a": 5.229, "c": 3.113}, "sites": [["Y", "1a", 0, 0, 0], ["Mn", "3g", 0.5, 0, 0.5], ["B", "2c", "1/3", "2/3", 0]], "relaxed_in": "r²SCAN", "starting_structure": "a calculated one from the Alexandria database"}, "ground_state": {"method": "r²SCAN", "program": "dft", "energy_above_hull_meV_per_atom": 59, "magnetic_order": "ferromagnetic"}, "notes_on_the_results": {"notes": ["The plasma frequency is 2.65 eV in the ab plane and 5.20 along c, with a root mean square of 3.70.", "The resistivity times λ is 21.5 × 10⁻¹⁶ Ω m² in the ab plane and 8.68 along c, with a harmonic mean of 14.4.", "The mean plasma frequency is 3.06 eV for the majority spin and 2.09 eV for the minority spin, which add in squares. In these sums the two spins have 0.14 and 0.46 states per eV and atom, with root-mean-square velocities of 5.62 and 2.11 × 10⁵ m/s. With one relaxation time, the current's spin polarisation is 36%, in favour of the majority spin."]}, "run_times": {"this_property": ["r²SCAN single point with band energies (6 atoms, 1,600 k-points, bands at 96 k-points, spin-polarised): 18 s on 4 vCPUs (AMD EPYC).", "r²SCAN single point with band energies, 2 runs (6 atoms, 1,600 k-points, spin-polarised): 9 s (bands at 231 k-points) and 12 s (bands at 320 k-points) on 16 vCPUs (AMD EPYC).", "BoltzTraP2, band interpolation and Boltzmann transport, 2 runs (6 atoms, 10 bands): 11 s (231 irreducible k-points) and 12 s (96 irreducible k-points) on 4 vCPUs (AMD EPYC).", "Together these used 8.3 vCPU-minutes."]}}